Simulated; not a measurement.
{"formula": "TlCaTaS4", "space_group": "P2_1/m", "property": "electric field gradients and quadrupole couplings", "method": {"name": "r²SCAN+rVV10", "program": "dft", "known_error": "In our tests on 74 crystals, 83 quadrupole couplings of various elements lay typically 10% from the measured ones, and within 25% four times in five, though small ones can be far off."}, "notes": ["The gradients are for atoms at rest. Vzz is the tensor's principal value of largest size. A coupling is the size of eQVzz/h, for the isotope's tabulated quadrupole moment Q (Stone, IAEA, INDC(NDS)-0833, 2021). A site's number counts its element's sites in the structure's order.", "Spin–orbit coupling is left out, which can move the gradients at and beside Tl and Ta. In our tests it moved some heavy elements' by next to nothing, and Bi's in Bi₂Se₃ by over half.", "We haven't compared a gradient at Tl with measurement, so the known error doesn't cover it.", "The remaining notes are on the crystal's structure and ground state.", "The gap in r²SCAN+rVV10 is typically 20 to 30% too narrow, by our tests."], "caution": "Some of these results are doubtful; see the notes after them.", "structure": {"cell": {"a": 6.731, "b": 6.802, "c": 8.631, "beta": 107.94}, "sites": [["Tl", "2e", 0.2409, 0.25, 0.4376], ["Ca", "2e", 0.2732, 0.25, 0.9466], ["Ta", "2e", 0.7229, 0.25, 0.8206], ["S", "2e", 0.9305, 0.25, 0.0811], ["S", "2e", 0.922, 0.25, 0.6511], ["S", "4f", 0.5012, 0.0087, 0.2203]], "relaxed_in": "r²SCAN+rVV10", "starting_structure": "a calculated one from the Alexandria database"}, "values": {"sites": {"Tl": {"Vzz_1e21_V_per_m2": -5.02, "asymmetry": 0.14}, "Ca": {"Vzz_1e21_V_per_m2": 2.02, "asymmetry": 0.36, "isotope": "43Ca", "quadrupole_coupling_size_MHz": 1.99, "highest_NQR_line_MHz": 0.421}, "Ta": {"Vzz_1e21_V_per_m2": -11.5, "asymmetry": 0.55, "isotope": "181Ta", "quadrupole_coupling_size_MHz": 884, "highest_NQR_line_MHz": 183}, "S1": {"Vzz_1e21_V_per_m2": -0.78, "asymmetry": 0.81, "Vzz_axis": "at 18° to its shortest bond (to Ta)", "isotope": "33S", "quadrupole_coupling_size_MHz": 1.31, "highest_NQR_line_MHz": 0.725}, "S2": {"Vzz_1e21_V_per_m2": -1.16, "asymmetry": 0.14, "Vzz_axis": "at 15° to its shortest bond (to Ta)", "isotope": "33S", "quadrupole_coupling_size_MHz": 1.94, "highest_NQR_line_MHz": 0.974}, "S3": {"Vzz_1e21_V_per_m2": -1.77, "asymmetry": 0.46, "Vzz_axis": "towards a neighbouring Ta", "isotope": "33S", "quadrupole_coupling_size_MHz": 2.97, "highest_NQR_line_MHz": 1.54}}}, "ground_state": {"method": "r²SCAN+rVV10", "program": "dft", "energy_above_hull_meV_per_atom": 70, "magnetic_order": "none"}, "notes_on_the_results": {"notes": ["By Löwdin's projections, S1's p orbital along the axis of Vzz holds 1.49 electrons, and the two across it 1.58 each on average; S2's p orbital along the axis of Vzz holds 1.50 electrons, and the two across it 1.57 each on average; S3's p orbital along the axis of Vzz holds 1.50 electrons, and the two across it 1.57 each on average. These counts move charge from anions to cations, so they compare only between sites with like neighbours, and to about 0.03 electron. In our tests an imbalance of under 0.2 electron followed the gradient poorly.", "Where the asymmetry is near 1, Vzz's sign and axis say little."]}, "run_times": {"this_property": ["r²SCAN+rVV10 single point with electric field gradients (14 atoms, 96 k-points): 18 s on 16 vCPUs (Intel Xeon).", "r²SCAN+rVV10 single point (14 atoms, 96 k-points): 16 s on 16 vCPUs (Intel Xeon).", "Together these used 9.1 vCPU-minutes."]}}